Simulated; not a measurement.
{"formula": "Y2Zn4GaAl3", "space_group": "P-4m2", "property": "electric field gradients and quadrupole couplings", "method": {"name": "r²SCAN", "program": "dft", "known_error": "In our tests on 74 crystals, 83 quadrupole couplings of various elements lay typically 10% from the measured ones, and within 25% four times in five, though small ones can be far off."}, "notes": ["The gradients are for atoms at rest. Vzz is the tensor's principal value of largest size. A coupling is the size of eQVzz/h, for the isotope's tabulated quadrupole moment Q (Stone, IAEA, INDC(NDS)-0833, 2021). A site's number counts its element's sites in the structure's order."], "caution": "Some of these results are doubtful; see the notes after them.", "values": {"sites": {"Y": {"Vzz_1e21_V_per_m2": 4.2, "asymmetry": 0.24}, "Zn1": {"Vzz_1e21_V_per_m2": -3.15, "asymmetry": 0.0, "isotope": "67Zn", "quadrupole_coupling_size_MHz": 9.29, "highest_NQR_line_MHz": 2.79}, "Zn2": {"Vzz_1e21_V_per_m2": -2.77, "asymmetry": 0.0, "isotope": "67Zn", "quadrupole_coupling_size_MHz": 8.17, "highest_NQR_line_MHz": 2.45}, "Zn3": {"Vzz_1e21_V_per_m2": 1.37, "asymmetry": 0.81, "isotope": "67Zn", "quadrupole_coupling_size_MHz": 4.03, "highest_NQR_line_MHz": 1.1}, "Ga": {"Vzz_1e21_V_per_m2": -3.68, "asymmetry": 0.0, "isotope": "69Ga", "quadrupole_coupling_size_MHz": 15.2, "highest_NQR_line_MHz": 7.61}, "Al1": {"Vzz_1e21_V_per_m2": -2.03, "asymmetry": 0.0, "Vzz_axis": "along c", "isotope": "27Al", "quadrupole_coupling_size_MHz": 7.19, "highest_NQR_line_MHz": 2.16}, "Al2": {"Vzz_1e21_V_per_m2": -0.5, "asymmetry": 0.01, "Vzz_axis": "along c (towards a neighbouring Zn)", "isotope": "27Al", "quadrupole_coupling_size_MHz": 1.77, "highest_NQR_line_MHz": 0.531}}}, "structure": {"cell": {"a": 4.102, "c": 10.803}, "sites": [["Y", "2g", 0, 0.5, 0.249], ["Zn", "1a", 0, 0, 0], ["Zn", "1b", 0.5, 0.5, 0], ["Zn", "2g", 0, 0.5, 0.6405], ["Ga", "1c", 0.5, 0.5, 0.5], ["Al", "1d", 0, 0, 0.5], ["Al", "2g", 0, 0.5, 0.8641]], "relaxed_in": "r²SCAN", "starting_structure": "a calculated one from the Alexandria database"}, "ground_state": {"method": "r²SCAN", "program": "dft", "energy_above_hull_meV_per_atom": 47, "magnetic_order": "none"}, "notes_on_the_results": {"notes": ["By Löwdin's projections, Al1's p orbital along the axis of Vzz holds 1.06 electrons, and the two across it 0.78 each on average; Al2's p orbital along the axis of Vzz holds 1.07 electrons, and the two across it 1.02 each on average. These counts move charge from anions to cations, so they compare only between sites with like neighbours, and to about 0.03 electron. In our tests such counts followed large changes of a gradient, but not always those of about 10%.", "At Y, Zn1, Zn2, Zn3 and Ga, a coarser mesh of k-points may change the gradient by up to a quarter, or by 0.04 × 10²¹ V/m² where it is small.", "Where the asymmetry is near 1, Vzz's sign and axis say little."]}, "run_times": {"this_property": ["r²SCAN single point with electric field gradients (10 atoms, 2,250 k-points): 20 s on 16 vCPUs (AMD EPYC).", "r²SCAN single point with electric field gradients (10 atoms, 968 k-points): 40 s on 4 vCPUs (AMD EPYC).", "r²SCAN single point (10 atoms, 486 k-points): 37 s on 4 vCPUs (AMD EPYC).", "Together these used 10 vCPU-minutes."]}}